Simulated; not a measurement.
{"formula": "Ba2B5O9Cl", "space_group": "Pnn2", "property": "refractive index and optical absorption", "method": {"name": "r²SCAN by independent particles, moved to HSE06's gap, without excitons, local fields, phonons or spin–orbit coupling", "program": "dft", "known_error": "In our tests on 54 crystals with direct gaps over 1.2 eV, it missed the refractive index measured below the gap by 3% on average, while Abbe numbers were about a quarter too high, and absorption near the edge was often only half the measured."}, "notes": ["The onsets share the error of HSE06's gap. In our tests on 19 crystals other than halides to which it gave over 6 eV, HSE06 missed the measured gap, mostly an edge of absorption, by 0.65 eV on average, and was usually too narrow.", "The remaining notes are on the crystal's structure and ground state.", "The gap in r²SCAN is typically 20 to 30% too narrow, by our tests."], "values": {"refractive_index_at_long_wavelengths": 1.64, "electronic_permittivity": 2.7, "refractive_index_at_589_nm": 1.66, "refractive_index_at_589_nm_by_polarisation": {"along a": 1.66, "along b": 1.65, "along c": 1.66}, "birefringence_at_long_wavelengths": 0.007, "birefringence_at_589_nm": 0.007, "abbe_number": 72, "onset_of_direct_absorption_at_1_per_μm_eV": 7.56, "onset_above_band_gap_eV": 0.59, "onset_of_direct_absorption_at_10_per_μm_eV": 8.27, "direct_absorption_at_589_nm_per_μm": 0, "efficiency_of_an_ideal_solar_cell_0.5_μm_thick_by_direct_absorption_percent": 0.0}, "structure": {"cell": {"a": 11.67, "b": 11.603, "c": 6.686}, "sites": [["Ba", "4c", 0.0198, 0.2307, 0], ["Ba", "4c", 0.2445, 0.5436, 0.1541], ["B", "4c", 0.0436, 0.7264, 0.4682], ["B", "4c", 0.1807, 0.2986, 0.5033], ["B", "4c", 0.2134, 0.7149, 0.6836], ["B", "4c", 0.2289, 0.8136, 0.349], ["B", "4c", 0.249, 0.9894, 0.1342], ["O", "4c", 0.0685, 0.2732, 0.4126], ["O", "4c", 0.0859, 0.7074, 0.6547], ["O", "4c", 0.1205, 0.7488, 0.314], ["O", "4c", 0.1826, 0.2667, 0.7165], ["O", "4c", 0.2029, 0.4245, 0.4849], ["O", "4c", 0.2092, 0.9378, 0.3045], ["O", "4c", 0.2308, 0.7314, 0.8964], ["O", "4c", 0.2327, 0.1052, 0.1015], ["O", "4c", 0.2389, 0.3074, 0.06], ["Cl", "2a", 0, 0, 0.77], ["Cl", "2b", 0, 0.5, 0.0053]], "relaxed_in": "r²SCAN", "starting_structure": "a measured one from the Crystallography Open Database"}, "ground_state": {"method": "r²SCAN", "program": "dft", "energy_above_hull_meV_per_atom": 0, "magnetic_order": "none"}, "notes_on_the_results": {"notes": ["Every transition is moved up by 1.11 eV, which makes the least direct gap 6.99 eV, as in HSE06. That is also its band gap, to within 0.02 eV.", "The transition across r²SCAN's least direct gap, at Γ, is weak: its Kane energy 2|p|²/m is 0.03 eV, as a mean over polarisations (0.09 along a, 0.00 along b and 0.00 along c). That is summed over the 2 transitions within about 0.03 eV of the lowest. The first transition at that point whose mean Kane energy is 1 eV or more lies 1.03 eV higher.", "Direct absorption that is under 1 per μm, but can still matter in a thick piece, begins at the least direct gap of 6.99 eV.", "Some polarisation reaches 1 per μm at 7.54 eV, and at 7.64 eV all of them do, a spread of 0.10 eV. By axis, it is first reached at 7.56 eV along a, 7.64 eV along b and 7.54 eV along c.", "Up to 14 eV, the mean ε₂, smoothed by 0.1 eV, has a peak of 3.4 at 10.6 eV."]}, "run_times": {"this_property": ["HSE06 single point with band energies (68 atoms, 12 k-points, bands at 7 k-points): 76 s on 32 vCPUs (AMD EPYC).", "r²SCAN single point with independent-particle optics (68 atoms, 24 k-points, 12-point k-mesh for the optics, 441 bands, k·p interpolation between the k-points): 71 s on 16 vCPUs (AMD EPYC).", "r²SCAN single point with independent-particle optics (68 atoms, 24 k-points, 1 k-point for the optics, 175 empty bands): 79 s on 16 vCPUs (AMD EPYC).", "Together these used 81 vCPU-minutes."]}}